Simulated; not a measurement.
{"formula": "YbMnRhGe2", "space_group": "I-4m2", "property": "magnetic ground state among collinear orders", "method": {"name": "r²SCAN", "program": "dft", "known_error": "On metals of V to Ni other than oxides and halides in our tests, it told rightly whether a magnet has a net moment or is an antiferromagnet in 82 of 96, made strong magnets' net moments 14% too large on average, and gave moments to 13 of 22 that have no magnetic order. Its competing phases and elements may have used any of our builds. Put on one zero, their energies agreed within 0.13 meV per atom in nine of ten, but about one magnetic run in fifty ended in another state."}, "notes": ["The moments are spins alone, and a site's is that within a sphere whose radius is about 0.4 of its atom's shortest bond.", "The values with spin–orbit coupling rest on a further run, with no atom moved and the spins started along c. All the others leave it out.", "r²SCAN binds trivalent Yb too weakly, by about 0.6 eV for each Yb atom beyond its usual error, and divalent YbCl₂ by 0.4, in our tests against measurement. It also puts Yb's filled 4f levels too high, which narrows the gap of a compound of divalent Yb or closes it.", "Plain r²SCAN's moments in the antiferromagnetic metals that we tested were about right where the measured ones are large, but 1 to 2 μB too high where those are about 2 μB or less. Plain r²SCAN also gives moments, small or large, to many metals that have no magnetic order."], "caution": "Some of these results are doubtful; see the notes after them.", "values": {"magnetic_order": "antiferromagnetic", "kind_of_order_is_decided_in_this_method": true, "net_moment_μB_per_formula_unit": 0.0, "site_moments_μB": {"Yb": [0.23, -0.23], "Mn": [3.49, -3.49], "Ge": [0.07, -0.07, 0.0]}, "with_spin_orbit": {"sizes_of_spin_moments_μB": {"Yb": 0.09, "Mn": 3.49}}, "without_it_on_the_same_k_points": {"sizes_of_spin_moments_μB": {"Yb": 0.22, "Mn": 3.49}}, "list_of_orders": [{"order": "the ground state's order (spins opposed in half of the Mn–Mn pairs at 4.02 Å and half at 6.10 Å)", "energy_meV_per_magnetic_atom": -37}, {"order": "parallel spins", "energy_meV_per_magnetic_atom": 0}, {"order": "spins opposed in none of the Mn–Mn pairs at 4.02 Å and all at 6.10 Å", "energy_meV_per_magnetic_atom": 12.5}, {"order": "spins opposed in all of the Mn–Mn pairs at 4.02 Å and half at 6.10 Å", "energy_meV_per_magnetic_atom": 150}]}, "structure": {"cell": {"a": 4.029, "c": 10.807}, "sites": [["Yb", "2a", 0, 0, 0], ["Mn", "2c", 0, 0.5, 0.25], ["Rh", "2d", 0, 0.5, 0.75], ["Ge", "4e", 0, 0, 0.3842]], "relaxed_in": "r²SCAN", "starting_structure": "a calculated one from the Open Quantum Materials Database"}, "ground_state": {"method": "r²SCAN", "program": "dft", "energy_above_hull_meV_per_atom": 9}, "notes_on_the_results": {"notes": ["By their coarse meshes of k-points, the list's energies can be several meV off.", "Spins are opposed in half of the Mn–Mn pairs at 4.03 Å and in all at 5.70 Å. The spins form alternating (101) layers, 3.8 Å apart.", "This is the lowest state found from four collinear starts. The list's distances and energies, per Mn, are from rougher runs with fewer k-points, on the structure relaxed from parallel spins. With the two compared states relaxed and with the full k-points, this state lies 38 meV per Mn below parallel spins.", "Spin–orbit coupling takes the ground state's density of states at the Fermi level from 1.01 to 1.72 per eV per atom. So large a change may come from a sharp peak, and is then unreliable."]}}